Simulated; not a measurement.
{"formula": "BiTeI", "space_group": "P3m1", "property": "relaxed structure and ground state", "method": {"name": "B3LYP", "program": "dft", "in_general": "The crystal is relaxed with density functional theory in a plane-wave PAW code, using B3LYP, a hybrid functional that was fitted to molecules, with a fifth of exact exchange, with spin. DFT starts from a learned potential's guess (PET-MAD or PET-OMat) where that lies near the starting structure, and from the starting structure too where the guess goes far. A few collinear magnetic orders are tried wherever a moment survives, and the relaxation keeps the starting symmetry unless such an order lowers it. All this is at 0 K, for perfectly ordered crystals, without zero-point energy, spin–orbit coupling, a Hubbard U or long-range dispersion forces. Here r²SCAN relaxes each crystal first and searches its magnetic orders. B3LYP then relaxes it again on a coarser k-mesh, and its energy is corrected to the usual mesh by the change that r²SCAN shows between the two. In HSE06, where we tested it, that leaves an error of about 2 meV per atom in an insulator, and up to 20 in a metal. Where both functionals give a crystal no moments and a gap of over 0.15 eV, and r²SCAN shows that the coarser mesh displaces its structure, that is corrected in the same way.", "caveats": ["Spin–orbit coupling, which is left out, may narrow this gap. In our tests on 266 insulators with bismuth, pooled over methods from PBE and r²SCAN to hybrids and G₀W₀, it took 0.45 eV off the gap in the median, and up to 1.7.", "It is sometimes given in P3, a subgroup of this structure's P3m1."]}, "caution": "Some of these results are doubtful; see the notes after them.", "values": {"volume_Å3_per_atom": 62.62, "density_g_per_cm3": 4.1, "formation_energy_eV_per_atom": -0.392, "band_gap_eV": 2.33, "least_direct_gap_eV": 2.68, "magnetic_order": "none"}, "structure": {"cell": {"a": 4.501, "c": 10.71}, "sites": [["Bi", "1a", 0, 0, 0], ["Te", "1b", "1/3", "2/3", 0.1558], ["I", "1c", "2/3", "1/3", 0.8059]], "relaxed_in": "B3LYP", "starting_structure": "a calculated one from the Materials Project", "before_relaxation": {"space_group": "P3m1", "cell": {"a": 4.396, "c": 7.223}, "sites": [["Bi", "1a", 0, 0, 0], ["Te", "1b", "1/3", "2/3", 0.2345], ["I", "1c", "2/3", "1/3", 0.7102]]}}, "notes_on_the_results": {"notes": ["Relaxed BiTeI: space group P3m1, 3 atoms in the primitive cell, 62.62 Å³ per atom, 4.10 g/cm³", "Neighbours: Bi has 3 Te at 3.09 Å and 3 I at 3.33 Å [BiTe₃I₃ octahedron, angles 85 to 94°]. Te has 3 Bi at 3.09 Å. I has 3 Bi at 3.33 Å.", "The strongest bonds, judged by their lengths, form layers, and the shortest contact between those is Te–I at 7.43 Å.", "Formation energy: −0.392 eV per atom, from rhombohedral Bi (space group R-3m), trigonal Te (space group P3_121) and solid I₂ (space group Cmce).", "Magnetism: no moments.", "r²SCAN had relaxed the crystal to 40.57 Å³ per atom.", "Band gap (B3LYP): 2.33 eV, indirect, from a point near k = (0.11, 0.07, 0.5) to A. At their nearest, the two edges' k-points lie 0.26 Å⁻¹ apart. The least direct gap is 2.68 eV, at a point near k = (0.04, 0.01, 0.5). Spin–orbit coupling, which is left out, may narrow this gap. In our tests on 266 insulators with bismuth, pooled over methods from PBE and r²SCAN to hybrids and G₀W₀, it took 0.45 eV off the gap in the median, and up to 1.7. On this structure r²SCAN's gap is 1.70 eV, and its least direct gap is 2.03 eV. Here k is in the reciprocal axes of the conventional cell."], "on_the_method": {"caveats": ["Its layers, chains or molecules are all but unbound in this functional, so its volume probably depends on where the relaxation stopped."]}}, "run_times": {"this_calculation": ["r²SCAN single point, 3 runs (3 atoms): from 2 s (36 k-points) to 24 s (108 k-points, spin-polarised) on 4 vCPUs (Intel Xeon), summing to 31 s.", "r²SCAN relaxation, 2 runs (3 atoms): 25 s (375 k-points, 3 steps) and 28 s (108 k-points, 8 steps) on 4 vCPUs (Intel Xeon).", "B3LYP relaxation, 2 runs (3 atoms): 2.3 min (36 k-points, 10 steps) and 4.0 min (75 k-points, 22 steps) on 16 vCPUs (Intel Xeon).", "r²SCAN single point with band energies, 3 runs (3 atoms, 75 k-points): from 5 s (bands at 15 k-points) to 9 s (bands at 56 k-points) on 4 vCPUs (Intel Xeon), summing to 19 s.", "B3LYP single point with band energies (3 atoms, 75 k-points, bands at 3 k-points): 44 s on 16 vCPUs (AMD EPYC).", "Together these used 2.0 vCPU-hours."]}}